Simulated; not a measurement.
{"formula": "PoCl3F", "space_group": "C2/m", "property": "relaxed structure and formation energy", "method": {"name": "r²SCAN+rVV10", "program": "our DFT code", "known_error": "On layered crystals in our tests, it missed measured formation enthalpies by 0.08 eV per atom and volumes by 1.9% on average."}, "notes": ["A learned potential took the relaxation's first steps, and DFT finished it. No distortion of lower symmetry was looked for, except any that an order of spins or orbitals brings, so the crystal may be unstable against one.", "The values with spin–orbit coupling rest on a further run, with no atom moved. All the others leave it out. In our tests on six compounds, our DFT code and VASP differed by 0.01 eV per atom on average in the coupling's effect on the formation energy.", "The hull is built from a list of measured and predicted phases of these elements, in the same method. Most of those were relaxed by a learned potential and then loosely by DFT, which in a few left the potential's cell as it was.", "Without spin–orbit coupling, which lowers free atoms of Tl, Pb, Bi and Po, the cohesive energy is too high.", "The density takes Po's mass number as 209.", "A label such as Cl1 counts that element's sites, in the structure's order.", "Our list of phases has no other structure of this formula, so none was compared.", "Nearly all the compounds of Po from which the hull is built are copies of like elements' compounds, so a missing competing phase is likelier than usual.", "Polonium has no stable isotope, so this crystal is radioactive.", "Without spin–orbit coupling, the gap in r²SCAN+rVV10 of a compound of Pb, Bi or Po can be far wider than the real one, as it is in PbTe and Bi₂Te₃.", "With spin–orbit coupling a gap in r²SCAN+rVV10 is usually too narrow, so it needn't be nearer the real one than the gap without."], "values": {"formation_energy_eV_per_atom": -1.215, "energy_above_hull_meV_per_atom": 71, "cohesive_energy_eV_per_atom": 2.67, "band_gap_eV": 3.17, "gap_is_direct": true, "least_direct_gap_eV": 3.17, "density_g_per_cm3": 4.12, "volume_Å3_per_atom": 26.93, "magnetic_order": "none", "formation_energy_with_spin_orbit_eV_per_atom": -1.098, "band_gap_with_spin_orbit_eV": 2.5, "least_direct_gap_with_spin_orbit_eV": 2.5, "dimensions_of_bonding": 2, "is_polar": false, "nearest_neighbours_Å": {"Po–F": 2.18, "Po–Cl": 2.42}, "neighbours": {"Po": "2 F at 2.18 and 2.44 Å and 5 Cl (1 at 2.42, 2 at 2.67 and 2 at 2.80 Å) [distorted PoF₂Cl₅ pentagonal bipyramid]", "Cl1": "1 Po at 2.42 Å", "Cl2": "2 Po at 2.67 and 2.80 Å (106° apart)", "F": "2 Po at 2.18 and 2.44 Å (112° apart)"}, "shortest_distances_of_other_pairs_Å": {"Po–Po": 3.84}, "lowest_mixture_of_other_formulas": [{"formula": "PoCl4", "space_group": "Pnnm", "share_of_atoms": 0.75, "formation_energy_eV_per_atom": -0.916, "structure_is_by_analogy": true}, {"formula": "PoF4", "space_group": "P2_1/c", "share_of_atoms": 0.25, "formation_energy_eV_per_atom": -2.394, "structure_is_by_analogy": true}], "energy_above_that_mixture_meV_per_atom": 71}, "structure": {"cell": {"a": 9.766, "b": 8.22, "c": 7.436, "beta": 115.52}, "sites": [["Po", "4i", 0.1687, 0, 0.4324], ["Cl", "4i", 0.2151, 0, 0.1376], ["Cl", "8j", 0.0821, 0.3075, 0.329], ["F", "4i", 0.078, 0, 0.6906]], "relaxed_in": "r²SCAN+rVV10", "before_relaxation": {"source": "a guess, made by putting other elements into another crystal's structure, with its cell estimated from like compounds, by learned potentials and a fit to DFT's volumes", "space_group": "C2/m", "cell": {"a": 10.006, "b": 8.209, "c": 7.815, "beta": 114.72}, "sites": [["Po", "4i", 0.1594, 0, 0.4191], ["Cl", "4i", 0.2072, 0, 0.1392], ["Cl", "8j", 0.0846, 0.3059, 0.3362], ["F", "4i", 0.0745, 0, 0.6866]]}}, "notes_on_the_results": {"notes": ["Through its 5 Cl and 2 F, Po shares edges with 3 Po.", "The strongest bonds, judged by their lengths, form layers, and the shortest contact between those is Cl–F at 3.00 Å.", "The formation energy is relative to simple cubic Po, Cl₂ molecules and F₂ molecules.", "The relaxed crystal is itself among the listed phases, one built by analogy with a form of CeCl₃F.", "No moments survive from a start with parallel spins.", "The band gap is direct, at the zone-boundary point k = (0, 0, 0.5). The valence bands are as high at a point near k = (0.17, 0, −0.42), to within 0.01 eV. Here k is in the reciprocal axes of the conventional cell."]}, "run_times": {"relaxation_and_ground_state": ["The learned potential PET-MAD, first guess at the structure, which DFT may not use (10 atoms): 10 s on 4 vCPUs (AMD EPYC).", "Our DFT code, r²SCAN+rVV10 single point, 2 runs (10 atoms): 32 s (24 k-points) and 54 s (36 k-points, spin-polarised) on 4 vCPUs (Intel Xeon).", "Our DFT code, r²SCAN+rVV10 relaxation, unconverged (10 atoms, 36 k-points, 31 steps): 2.1 min on 16 vCPUs (Intel Xeon).", "Our DFT code, r²SCAN+rVV10 relaxation, 2 runs (10 atoms, 2 steps): 21 s (36 k-points) and 25 s (144 k-points) on 16 vCPUs (Intel Xeon).", "Our DFT code, r²SCAN+rVV10 single point with band energies (10 atoms, 36 k-points, bands at 91 k-points): 12 s on 16 vCPUs (Intel Xeon).", "Our DFT code, r²SCAN+rVV10 single point with band energies (10 atoms, 36 k-points, bands at 28 k-points): 34 s on 4 vCPUs (Intel Xeon).", "Our DFT code, r²SCAN+rVV10+SOC single point with band energies, 2 runs (10 atoms, 24 k-points): 59 s (bands at 12 k-points) and 4.1 min (with a search for the band edges over many further k-points) on 16 vCPUs (Intel Xeon).", "Together these used 2.3 vCPU-hours."]}}